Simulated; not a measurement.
{"material": "I4/mmm WSi₂(001) on Pm-3m NbO(100)", "family": "joints between two conductors", "design": {"substrate": "NbO", "film": "WSi2", "fit": 1}, "method": "One abrupt interface between two stoichiometric slabs in vacuum, at 0 K, with the film strained to the substrate. Indices are on the axes of each space group's standard setting. Each crystal was relaxed beforehand in r²SCAN+rVV10 in VASP. The learned potential PET-MAD ranked its faces and endings, and with D3 chose the arrangement, and but for magnetic metals and some other magnets set the film's thinning and inner displacements and each slab's far face, which DFT holds as they are. r²SCAN+rVV10 in our DFT code (PAW, 480 eV, dipole correction) relaxed up to 6 Å on each side of the interface, and the same atoms of each slab alone, for up to three pairs of endings. The values are those of the pair with the highest work of separation less the cost of its two cuts, which is the potential's less what the bare slabs gain in DFT.", "check_against_measurements": {"summary": "The works were compared with published values for 30 pairs. The 6 pairs of solid elements, whose values rest on estimated surface energies, were 0.27 J/m² off (root mean square), but the 24 of a metal on a carbide, nitride or boride, mostly measured as liquid drops and then raised by 28% (the median by which the solid metals' calculated surface energies exceed their liquids' measured surface tensions), were 1.3 J/m² too high on average, and their differences hardly beat predicting none (1.15 against 1.26 J/m²). The work functions of 41 faces, nearly all of elements, were 0.31 eV off, and 0.11 eV too low on average. Works between other compounds, and the distance, are unchecked. About a fifth of the library was added after this comparison: most of its magnets, ordered alloys and semimetals, every crystal of over 24 atoms, and those with Pr, Nd or a noble gas.", "properties": {"work of separation": {"bar": "missed, with an error in a change of 1.18 J/m², against a bar of 0.45 and 1.44 for predicting no change", "least_change_taken_as_resolved": "1.45 J/m²"}, "contact potential": {"bar": "missed, with an error in a change of 0.41 eV, against a bar of 0.30 and 0.82 for predicting no change", "least_change_taken_as_resolved": "0.45 eV"}}}, "warnings": ["Nothing tests how far the two crystals would react in time, or whether this interface could be grown. Other faces, endings or oxygen contents can give very different values."], "substrate": {"formula": "NbO", "space_group": "Pm-3m", "lattice_lengths_A": [4.208, 4.208, 4.208], "face": "(100)", "cells_in_the_ending": 1, "outer_planes_before_relaxing": "Nb₂O, NbO₂ at 2.1 Å", "on_the_relaxed_bare_face": "each element's outermost atom lies at a depth of 0.0 Å for O and 0.5 Å for Nb", "bare_work_function_eV": 3.04}, "film": {"formula": "WSi2", "space_group": "I4/mmm", "lattice_lengths_A": [3.204, 3.204, 7.795], "face": "(001)", "cells_in_the_ending": 1, "outer_planes_before_relaxing": "Si, W at 1.3 Å, Si at 2.6 Å", "on_the_relaxed_bare_face": "each element's outermost atom lies at a depth of 0.0 Å for Si and 1.3 Å for W", "note": "The lattice lengths are the unstrained crystal's, and the bare levels the strained film's.", "bare_work_function_eV": 4.63}, "fit": "9 cells of WSi₂(001) on 5 of NbO(100), with [010] along [012], in 88.6 Å² and 171 atoms; the film is strained by −2.1% and −2.1% in the plane and +0.9% along its normal", "values": {"work_of_separation_J_per_m2": 4.02, "shortest_distance_across_A": 2.43, "contact_potential_eV": 1.59}, "standard_errors": {}, "definitions": {"work_of_separation_J_per_m2": "The energy to part the interface into two relaxed slabs, with the film still strained.", "shortest_distance_across_A": "The shortest distance between an atom of the substrate and one of the film.", "contact_potential_eV": "The film's work function less the substrate's, on the bare faces that join."}, "search": ["the learned potential PET-MAD, with D3's dispersion, relaxed 32 placings of 2 pairs of endings, and has a work of separation of 3.63 J/m² for this one", "NbO ends, before relaxing and in one cell of its face, in Nb₂O, NbO₂ at 2.1 Å", "WSi₂ ends, before relaxing and in one cell of its face, in Si, W at 1.3 Å, Si at 2.6 Å"], "other_endings": [], "bonding": "shortest distance across 2.43 Å (Si–Nb, the film's atom first); contacts within 1.17 times their covalent radii and 0.7 Å of both atoms' shortest: Si–Nb 27.1 per nm² at 2.43–2.97 Å", "structure": {"cell_A": [[4.208, 8.417, 0.0], [-8.417, 4.208, 0.0], [0.0, 0.0, 38.4]], "symbols": "Nb O O Nb Nb O Nb O O Nb Nb O Nb O O Nb Nb O Nb O O Nb Nb O Nb O O Nb Nb O Nb O O Nb Nb O Nb O O Nb Nb O Nb O O Nb Nb O Nb O O Nb Nb O Nb O O Nb Nb O Nb O O Nb Nb O Nb O O Nb Nb O Nb O O Nb Nb O Nb O O Nb Nb O Nb O O Nb Nb O Si W Si Si W Si Si W Si Si W Si Si W Si Si W Si Si W Si Si W Si Si W Si Si W Si Si W Si Si W Si Si W Si Si W Si Si W Si Si W Si Si W Si Si W Si Si W Si Si W Si Si W Si Si W Si Si W Si Si W Si Si W Si Si W Si Si W Si", "substrate_atoms": 90, "positions_from_the_learned_potential_A": [[-2.11, 6.32, 7.79], [-2.11, 4.21, 7.66], [-4.22, 6.32, 7.66], [-4.21, 6.32, 9.68], [-2.11, 4.2, 9.68], [-4.21, 4.21, 9.85], [-2.11, 6.32, 11.95], [-2.12, 4.22, 11.87], [-4.21, 6.32, 11.87], [-4.2, 6.32, 13.98], [-2.1, 4.2, 13.98], [-4.21, 4.21, 13.99], [-2.05, 6.31, 16.02], [-2.09, 4.19, 16.07], [-4.19, 6.33, 16.07], [-3.89, 6.27, 18.18], [-2.15, 3.9, 18.17], [-4.2, 4.21, 17.88], [-2.11, 10.53, 7.79], [-2.11, 8.42, 7.66], [-4.22, 10.53, 7.66], [-4.21, 10.53, 9.68], [-2.11, 8.41, 9.68], [-4.21, 8.42, 9.85], [-2.11, 10.53, 11.95], [-2.12, 8.42, 11.87], [-4.21, 10.52, 11.87], [-4.14, 10.53, 13.98], [-2.11, 8.42, 13.99], [-4.21, 8.43, 13.99], [-2.15, 10.53, 16.02], [-2.11, 8.42, 16.11], [-4.23, 10.5, 16.1], [-4.18, 10.58, 18.28], [-2.1, 8.42, 18.34], [-4.21, 8.36, 17.98], [-6.31, 6.32, 7.79], [-6.32, 4.21, 7.66], [-0.01, 2.11, 7.66], [-0.0, 2.11, 9.68], [-6.32, 4.2, 9.68], [-0.0, 0.01, 9.85], [-6.32, 6.32, 11.95], [-6.32, 4.22, 11.87], [-0.01, 2.11, 11.87], [-0.0, 2.11, 13.99], [-6.32, 4.2, 13.98], [-0.01, 0.01, 13.98], [-6.31, 6.37, 16.02], [-6.33, 4.23, 16.07], [0.0, 2.11, 16.11], [0.01, 2.11, 18.34], [-6.26, 4.52, 18.18], [-8.35, 4.22, 17.98], [2.1, 6.32, 7.79], [2.1, 4.21, 7.66], [-0.01, 6.32, 7.66], [-0.0, 6.32, 9.68], [-6.32, 8.41, 9.68], [-0.0, 4.21, 9.85], [2.1, 6.32, 11.95], [2.09, 4.22, 11.87], [-0.01, 6.32, 11.87], [-0.06, 6.31, 13.98], [-6.31, 8.35, 13.98], [0.0, 4.21, 13.99], [2.11, 6.31, 16.28], [2.08, 4.23, 16.1], [0.02, 6.33, 16.1], [-0.01, 6.26, 18.27], [-6.26, 8.4, 18.27], [-0.06, 4.21, 17.98], [-2.11, 2.12, 7.79], [2.1, 8.42, 7.66], [-4.22, 2.11, 7.66], [-4.21, 2.11, 9.68], [2.1, 8.41, 9.68], [-0.0, 8.42, 9.85], [-2.11, 2.11, 11.95], [2.09, 8.42, 11.87], [-4.21, 2.11, 11.87], [-0.01, 10.52, 13.98], [2.1, 8.48, 13.98], [-0.0, 8.42, 13.99], [-2.11, 2.06, 16.02], [2.12, 8.4, 16.1], [-0.02, 10.51, 16.07], [-0.3, 10.57, 18.17], [2.05, 8.44, 18.27], [-0.0, 8.48, 17.97], [-3.51, 9.12, 30.74], [-5.61, 8.41, 29.41], [-3.51, 9.11, 28.16], [-5.62, 8.41, 26.84], [-3.51, 9.12, 25.53], [-5.61, 8.41, 24.24], [-3.5, 9.13, 22.93], [-5.62, 8.43, 21.67], [-3.54, 9.2, 20.39], [-6.31, 3.51, 30.74], [-4.21, 11.22, 29.41], [-6.32, 3.5, 28.16], [-4.21, 11.22, 26.84], [-6.32, 3.51, 25.53], [-4.21, 11.22, 24.24], [-6.3, 3.49, 22.89], [-4.23, 11.21, 21.67], [-6.4, 3.27, 20.29], [-4.91, 6.31, 30.74], [-7.02, 5.61, 29.41], [-4.91, 6.31, 28.16], [-7.02, 5.61, 26.84], [-4.91, 6.31, 25.53], [-7.02, 5.6, 24.23], [-4.93, 6.29, 22.89], [-7.06, 5.55, 21.61], [-5.15, 6.4, 20.28], [-0.7, 7.71, 30.74], [-2.81, 7.01, 29.41], [-0.7, 7.71, 28.16], [-2.81, 7.01, 26.84], [-0.71, 7.71, 25.53], [-2.82, 7.01, 24.23], [-0.71, 7.7, 22.93], [-2.86, 7.05, 21.61], [-0.68, 7.63, 20.39], [-3.51, 2.1, 30.74], [-1.41, 9.82, 29.41], [-3.51, 2.1, 28.16], [-1.41, 9.82, 26.84], [-3.51, 2.1, 25.53], [-1.4, 9.82, 24.23], [-3.49, 2.12, 22.89], [-1.35, 9.77, 21.61], [-3.27, 2.02, 20.29], [-2.1, 4.91, 30.74], [-4.21, 4.2, 29.41], [-2.11, 4.91, 28.16], [-4.21, 4.21, 26.84], [-2.11, 4.91, 25.53], [-4.21, 4.21, 24.21], [-2.13, 4.92, 22.89], [-4.21, 4.2, 21.61], [-2.02, 5.14, 20.29], [2.11, 6.31, 30.74], [-0.0, 5.61, 29.41], [2.1, 6.31, 28.16], [-0.0, 5.61, 26.84], [2.1, 6.31, 25.53], [-0.01, 5.61, 24.24], [2.1, 6.31, 22.92], [0.02, 5.62, 21.67], [2.1, 6.31, 20.09], [-0.7, 0.7, 30.74], [1.4, 8.41, 29.41], [-0.7, 0.7, 28.16], [1.4, 8.41, 26.84], [-0.71, 0.7, 25.53], [1.4, 8.42, 24.24], [-0.71, 0.7, 22.93], [1.41, 8.39, 21.67], [-0.79, 0.67, 20.39], [0.7, 3.51, 30.74], [-1.41, 2.8, 29.41], [0.7, 3.5, 28.16], [-1.41, 2.8, 26.84], [0.7, 3.51, 25.53], [-1.41, 2.81, 24.23], [0.71, 3.5, 22.93], [-1.36, 2.86, 21.61], [0.78, 3.53, 20.39]], "relaxed_positions_A": [[-2.11, 6.32, 7.79], [-2.11, 4.21, 7.66], [-4.22, 6.32, 7.66], [-4.21, 6.32, 9.68], [-2.11, 4.2, 9.68], [-4.21, 4.21, 9.85], [-2.11, 6.32, 11.95], [-2.12, 4.22, 11.87], [-4.21, 6.32, 11.87], [-4.21, 6.32, 13.98], [-2.1, 4.2, 13.98], [-4.21, 4.21, 13.99], [-2.07, 6.31, 16.05], [-2.09, 4.19, 16.04], [-4.19, 6.33, 16.04], [-3.92, 6.23, 18.18], [-2.2, 3.92, 18.18], [-4.21, 4.21, 17.66], [-2.11, 10.53, 7.79], [-2.11, 8.42, 7.66], [-4.22, 10.53, 7.66], [-4.21, 10.53, 9.68], [-2.11, 8.41, 9.68], [-4.21, 8.42, 9.85], [-2.11, 10.53, 11.95], [-2.12, 8.42, 11.87], [-4.21, 10.52, 11.87], [-4.21, 10.52, 13.97], [-2.11, 8.42, 13.99], [-4.21, 8.43, 14.0], [-2.15, 10.53, 16.05], [-2.11, 8.42, 16.1], [-4.23, 10.53, 16.07], [-4.17, 10.59, 18.24], [-2.11, 8.42, 18.32], [-4.2, 8.35, 17.86], [-6.31, 6.32, 7.79], [-6.32, 4.21, 7.66], [-0.01, 2.11, 7.66], [-0.0, 2.11, 9.68], [-6.32, 4.2, 9.68], [-0.0, 0.01, 9.85], [-6.32, 6.32, 11.95], [-6.32, 4.22, 11.87], [-0.01, 2.11, 11.87], [-0.01, 2.11, 13.99], [-6.32, 4.22, 13.98], [-0.01, 0.0, 14.0], [-6.31, 6.36, 16.05], [-6.33, 4.23, 16.04], [-0.01, 2.11, 16.1], [-0.01, 2.11, 18.32], [-6.23, 4.51, 18.17], [-8.36, 4.22, 17.86], [2.1, 6.32, 7.79], [2.1, 4.21, 7.66], [-0.01, 6.32, 7.66], [-0.0, 6.32, 9.68], [-6.32, 8.41, 9.68], [-0.0, 4.21, 9.85], [2.1, 6.32, 11.95], [2.09, 4.22, 11.87], [-0.01, 6.32, 11.87], [-0.01, 6.32, 13.97], [-6.32, 8.41, 13.97], [-0.0, 4.21, 14.0], [2.1, 6.32, 16.2], [2.1, 4.23, 16.07], [0.01, 6.32, 16.07], [-0.05, 6.26, 18.24], [-6.26, 8.37, 18.24], [-0.07, 4.2, 17.86], [-2.11, 2.12, 7.79], [2.1, 8.42, 7.66], [-4.22, 2.11, 7.66], [-4.21, 2.11, 9.68], [2.1, 8.41, 9.68], [-0.0, 8.42, 9.85], [-2.11, 2.11, 11.95], [2.09, 8.42, 11.87], [-4.21, 2.11, 11.87], [-0.01, 10.52, 13.98], [2.1, 8.43, 13.97], [-0.01, 8.42, 14.0], [-2.12, 2.07, 16.05], [2.1, 8.4, 16.07], [-0.03, 10.51, 16.04], [-0.3, 10.61, 18.18], [2.04, 8.47, 18.24], [-0.01, 8.49, 17.86], [-3.51, 9.12, 30.69], [-5.61, 8.42, 29.36], [-3.51, 9.12, 28.11], [-5.62, 8.42, 26.79], [-3.51, 9.12, 25.49], [-5.61, 8.42, 24.18], [-3.5, 9.14, 22.88], [-5.63, 8.46, 21.61], [-3.58, 9.19, 20.34], [-6.31, 3.51, 30.69], [-4.21, 11.23, 29.36], [-6.32, 3.51, 28.11], [-4.21, 11.23, 26.79], [-6.32, 3.51, 25.49], [-4.21, 11.23, 24.18], [-6.29, 3.5, 22.79], [-4.25, 11.22, 21.61], [-6.47, 3.15, 20.18], [-4.91, 6.32, 30.69], [-7.02, 5.61, 29.36], [-4.91, 6.32, 28.11], [-7.02, 5.62, 26.79], [-4.92, 6.32, 25.49], [-7.02, 5.6, 24.16], [-4.93, 6.29, 22.79], [-7.07, 5.54, 21.53], [-5.27, 6.47, 20.18], [-0.7, 7.72, 30.69], [-2.81, 7.02, 29.36], [-0.7, 7.72, 28.11], [-2.81, 7.02, 26.79], [-0.71, 7.72, 25.49], [-2.83, 7.02, 24.16], [-0.72, 7.7, 22.88], [-2.89, 7.07, 21.53], [-0.64, 7.66, 20.34], [-3.51, 2.11, 30.69], [-1.41, 9.82, 29.36], [-3.51, 2.11, 28.11], [-1.41, 9.82, 26.79], [-3.51, 2.11, 25.49], [-1.39, 9.83, 24.16], [-3.5, 2.14, 22.79], [-1.33, 9.77, 21.53], [-3.15, 1.96, 20.18], [-2.1, 4.92, 30.69], [-4.21, 4.21, 29.36], [-2.11, 4.91, 28.11], [-4.21, 4.21, 26.79], [-2.11, 4.92, 25.49], [-4.21, 4.21, 24.16], [-2.14, 4.93, 22.79], [-4.21, 4.21, 21.25], [-1.96, 5.28, 20.18], [2.1, 6.32, 30.69], [-0.0, 5.61, 29.36], [2.1, 6.32, 28.11], [-0.0, 5.62, 26.79], [2.1, 6.32, 25.49], [-0.01, 5.61, 24.18], [2.1, 6.32, 22.89], [0.03, 5.63, 21.61], [2.1, 6.32, 20.03], [-0.7, 0.71, 30.69], [1.4, 8.42, 29.36], [-0.7, 0.7, 28.11], [1.4, 8.42, 26.79], [-0.71, 0.71, 25.49], [1.39, 8.43, 24.18], [-0.73, 0.72, 22.88], [1.41, 8.39, 21.61], [-0.77, 0.64, 20.34], [0.7, 3.51, 30.69], [-1.41, 2.81, 29.36], [0.7, 3.51, 28.11], [-1.41, 2.81, 26.79], [0.7, 3.51, 25.49], [-1.41, 2.83, 24.16], [0.72, 3.5, 22.88], [-1.36, 2.89, 21.53], [0.76, 3.58, 20.34]], "largest_force_eV_per_A": 0.069}, "run_times": ["structure search with the learned potential PET-MAD and D3 (171 atoms): 247 s on 16 vCPUs (AMD EPYC).", "r²SCAN+rVV10 relaxation of a slab in our DFT code, 3 runs (81 to 171 atoms): 45 to 687 s each on 16 vCPUs (AMD EPYC, Intel Xeon).", "r²SCAN+rVV10 single point of a slab in our DFT code, 3 runs (81 to 171 atoms): 42 to 271 s each on 16 vCPUs (AMD EPYC, Intel Xeon)."]}